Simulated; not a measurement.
{"formula": "Cr2FeB2", "space_group": "Cmmm", "property": "altermagnetism and spin splitting", "method": {"name": "r²SCAN", "program": "dft", "known_error": "Its classing of a given order agreed with a second analysis for all 137 antiferromagnets in our tests, so it is as sure as the calculated order and structure."}, "notes": ["The remaining notes are on the crystal's structure and ground state.", "r²SCAN puts the magnetic metals Cr, Fe and Co too low in energy beside many of their compounds, so one that has been made can seem unstable, most of all where that element is among its competing phases.", "r²SCAN can give a metal moments that are too large, or that the real one lacks, and can choose the wrong order."], "caution": "The crystal's structure or ground state is in some doubt; see the notes after the results.", "structure": {"cell": {"a": 2.887, "b": 10.734, "c": 2.904}, "sites": [["Cr", "4i", 0, 0.1434, 0], ["Fe", "2c", 0.5, 0, 0.5], ["B", "4j", 0, 0.2962, 0.5]], "relaxed_in": "r²SCAN", "starting_structure": "a calculated one from the Open Quantum Materials Database"}, "values": {"is_altermagnet": false, "largest_spin_moment_within_a_sphere_μB": 2.66}, "ground_state": {"method": "r²SCAN", "program": "dft", "energy_above_hull_meV_per_atom": 62, "magnetic_order": "antiferromagnetic"}, "notes_on_the_results": {"notes": ["In the calculated order, spins are opposed in all of the Fe–Fe pairs at 2.89 Å and in all at 2.90 Å. The real crystal's pattern can be another.", "It isn't an altermagnet, since a translation takes one spin's atoms to the other's, which makes the two spins' bands the same at every k-point. None of the orders that were searched is one.", "The remaining notes are on the crystal's structure and ground state.", "Another structure of this formula, one built by analogy with a form of Mo₂FeB₂, in space group P4/mbm, lies 36 meV per atom below the crystal."]}}